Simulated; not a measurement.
{"guest": "O", "face": "Cu(111)", "about": "O on the face and between the atoms under it. That bears on whether it gathers at the face of a growing film of Cu, or is buried in it.", "coverage": "8 O atoms in the cell, or 15.8 on each nm². One goes under the face while the others stay on their sites.", "method": "Plane-wave PAW DFT in VASP 6.6.1, with its usual datasets at 450 eV. rev-vdW-DF2 made the structures, from the proposals of the learned potential PET-MAD. RPBE, BEEF-vdW and r²SCAN+rVV10 are single points on those, with all lengths scaled to each one's own lattice. The face is an ideal one, in a small cell with no other defect, and energies are electronic unless they say otherwise. The slab is Cu54, 10.4 Å thick with its lowest 18 atoms held, in a cell of 0.51 nm² by 23.9 Å. Its k-mesh is 3×3 for structures and 7×7 for energies, which are extrapolated from a Gaussian smearing of 0.2 eV, and have a dipole correction. The slab's runs have no spin, and each state was tested for a magnet from one start in rev-vdW-DF2. Against rev-vdW-DF2's, lengths are +2.0% in RPBE, +1.6% in BEEF-vdW, -1.0% in r²SCAN+rVV10. A depth is measured from the surface that a ball of radius 4 Å traces as it rolls over the film's nuclei. An atom is on the face where that is negative, shallow down to 2.15 Å, and deep from there to 4.3 Å.", "search": "PET-MAD relaxed 64 layers on the lone atom's sites, and DFT 3 of them. The layer is the lowest whose atoms all stay apart and on the face. The atom that goes under is PET-MAD's most weakly bound, among those whose removal moves no other by over 0.9 Å, if there are any. PET-MAD relaxed 164 starts of that atom, on the face and under it, and found 16 minima that leave the other atoms on their sites. DFT relaxed the lowest few of each zone. A zone's state is the lowest that ended there. Any structure in which whole planes of the film had slid was set aside, even if lower, since these values are for the unfaulted film. PET-MAD then tried 96 bands between near minima, and 48 pushes of the atom. A top is the highest saddle that DFT converged on the lowest route that was found between two states, and was followed down on both sides. A route may begin at any site on the face whose depth is less than −0.8 Å, since moves along the face are taken to be easier. A lower state or route may exist, and a hop this near the face needn't have the bulk's barrier.", "known_errors": ["Our check against measurements, mostly quoted ones, had only lone atoms in pure metals, with no halogen and only two on a lattice site. It added the interstitials' zero-point energies. For the deepest H's energy against the enthalpy of solution in the bulk, in 14 cases (H), rev-vdW-DF2 was off by a mean 0.11 eV (24% of their mean size), and by 21% in the changes between them, which met our mark. The first figure is 42% in RPBE, 52% in BEEF-vdW and 23% in r²SCAN+rVV10. For the face's state against the deepest, beside the enthalpy of segregation, in 15 cases (C, S, Si and H), rev-vdW-DF2 was off by a mean 0.29 eV (23% of their mean size), and by 56% in the changes between them, which missed our mark. The first figure is 25% in RPBE, 25% in BEEF-vdW and 30% in r²SCAN+rVV10. Those on a lattice site were off by 0.70 eV (50%) and 0.75 eV (79%), against measurements that we had marked beforehand as weak.", "For the barriers against measured ones, most of which are of diffusion in the bulk and were set beside the inner hop's, in 15 cases (C, H, N and O), rev-vdW-DF2 was off by a mean 0.24 eV (18% of their mean size), and by 34% in the changes between them, which missed our mark. The first figure is 17% in RPBE, 19% in BEEF-vdW and 19% in r²SCAN+rVV10.", "In random samples, the differences between a case's states and tops moved by a mean 0.01 eV (1% of their mean size) and at most 0.10 eV, in 174 cases, with two more k-points each way in rev-vdW-DF2. Lone atoms' formation energies then moved by a mean 0.01 eV (1% of their mean size) and at most 0.14 eV, in 171 cases. The Bader charges' grid wasn't tested.", "Our DFT code, a second code with its own datasets, differed on the energies between states and tops by a mean 0.02 eV (1% of their mean size) and at most 0.14 eV, in 122 cases, and in r²SCAN+rVV10 by a mean 0.02 eV (1% of their mean size) and at most 0.15 eV, in 122 cases. It didn't repeat the formation energies.", "On lattice sites, a larger slab moved those differences in rev-vdW-DF2 by a mean 0.11 eV (13% of their mean size) and at most 0.53 eV, in 18 cases, and the formation energies by a mean 0.09 eV (5% of their mean size) and at most 0.59 eV, in 20 cases.", "Between the atoms, a larger slab moved those differences in rev-vdW-DF2 by a mean 0.08 eV (4% of their mean size) and at most 0.37 eV, in 9 cases, and the formation energies by a mean 0.05 eV (4% of their mean size) and at most 0.20 eV, in 9 cases.", "With three times the starts, on the same potential, 1 of 119 states and 1 of 15 tops were new or over 0.05 eV lower."], "states": {"on the face": {"mean_formation_energy_eV": {"from": "H2O less H2, in the gas", "rev-vdW-DF2": 2.22, "RPBE": 2.56, "BEEF-vdW": 2.39, "r²SCAN+rVV10": 2.29, "range": "0.34 eV, 14% of their mean size", "signs": "agree"}, "in_rev-vdW-DF2": {"depth_Å": -1.43, "height_over_the_clean_face's_outermost_atoms_Å": 1.26, "nearest_neighbours_Å": {"Cu": [1.87, 1.87, 1.87]}, "nearest_other_guest_Å": 2.59, "bader_charge_e": -0.62, "largest_move_of_a_film_atom_Å": 0.12, "strain_energy_of_the_film_without_its_guests_on_the_structures_mesh_eV": 0.17, "wavenumbers_cm-1": "409 414 421", "it_and_its_neighbours_Å": "O 0.00 0.00 1.26; Cu 0.00 -1.48 0.12; Cu -1.29 0.74 0.12; Cu 1.28 0.74 0.11; O 2.59 -0.13 1.23; O 0.00 -4.42 1.21; O 1.18 2.31 1.23; O -2.60 -0.13 1.23; O -1.18 2.31 1.23; O -1.42 -2.18 1.23; O 1.41 -2.18 1.23"}}, "shallow": "No minimum was found that leaves the other atoms on their sites. DFT's starts there ended 2 with one of the film's atoms moved by over 1.5 Å. The lowest structure at that depth, with one of the film's atoms moved by over 1.5 Å, lies -8.90 eV from the state on the face, in rev-vdW-DF2 on the structures' mesh.", "deep": {"in_rev-vdW-DF2": {"depth_Å": 3.16, "height_over_the_clean_face's_outermost_atoms_Å": -3.0, "nearest_neighbours_Å": {"Cu": [1.95, 1.98, 1.98, 1.99, 1.99, 2.0]}, "nearest_other_guest_Å": 4.62, "bader_charge_e": -1.09, "largest_move_of_a_film_atom_Å": 0.35, "strain_energy_of_the_film_without_its_guests_on_the_structures_mesh_eV": 1.07, "wavenumbers_cm-1": "376 390 412"}}}, "barriers": {"from the face to the deep state": "Unknown, which doesn't show that it's high. The search with the potential found no route."}, "doubts": ["Some of these results are doubtful; see the notes after them."], "notes_on_the_results": {"doubts": ["The state on the face is 0.14 eV lower with spin in rev-vdW-DF2, with a moment of 7.3 μB. Every method's energy includes that gain, and the structure wasn't relaxed with it.", "The state on the face isn't the lowest that was found. A structure with one of the film's atoms moved by over 1.5 Å lies 9.18 eV lower, in rev-vdW-DF2 on the structures' mesh, and such structures weren't sought for themselves.", "The deep state isn't the lowest that was found. A structure with one of the film's atoms moved by over 1.5 Å lies 7.45 eV lower, in rev-vdW-DF2 on the structures' mesh, and such structures weren't sought for themselves."]}, "run_times": ["rev-vdW-DF2 single points on a crystal at several volumes in VASP (1 atoms): 406 s on 16 vCPUs (AMD EPYC).", "RPBE single points on a crystal at several volumes in VASP (1 atoms): 24 s on 16 vCPUs (AMD EPYC).", "BEEF-vdW single points on a crystal at several volumes in VASP (1 atoms): 333 s on 16 vCPUs (AMD EPYC).", "r²SCAN+rVV10 single points on a crystal at several volumes in VASP (1 atoms): 81 s on 16 vCPUs (AMD EPYC).", "a search with the learned potential PET-MAD, 7 runs (54 to 62 atoms): 41 to 6,455 s each on 16 vCPUs (AMD EPYC, Intel Xeon).", "rev-vdW-DF2 relaxation of a slab in VASP, with the learned potential PET-MAD choosing the steps, 15 runs (54 to 62 atoms): 520 to 12,728 s each on 16 vCPUs (AMD EPYC).", "rev-vdW-DF2 single point on a slab in VASP, with Bader's charges by critic2, 4 runs (54 to 62 atoms): 702 to 2,394 s each on 16 vCPUs (AMD EPYC).", "RPBE, BEEF-vdW and r²SCAN+rVV10 single points on a slab in VASP, 3 runs (54 to 62 atoms): 6,125 to 10,137 s each on 16 vCPUs (AMD EPYC, Intel Xeon).", "rev-vdW-DF2 test for spin in VASP (54 atoms): 940 s on 16 vCPUs (AMD EPYC).", "rev-vdW-DF2 test for spin, force constants of a guest, and single point without it in VASP, 2 runs (62 atoms): 2,249 to 3,434 s each on 16 vCPUs (AMD EPYC).", "rev-vdW-DF2 relaxation of a molecule, and its single points in four functionals, in VASP, 2 runs (2 to 3 atoms): 132 to 209 s each on 16 vCPUs (AMD EPYC)."]}